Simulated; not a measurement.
{"material": "amorphous Ga₀.₅Si₀.₅O₁.₀₇N₀.₄₆ on InSb", "family": "amorphous insulators on silicon, germanium and other cubic channels", "design": {"channel": "InSb", "host": "Si", "guest": "Ga", "share": 0.5, "nitrogen": 0.3}, "what": "one periodic stack of amorphous Ga₀.₅Si₀.₅O₁.₀₇N₀.₄₆ and InSb(001), with two interfaces", "formula": "Ga43In48N43O98Sb40Si43", "method": "A stack is periodic, with two abrupt interfaces on InSb(001), and has no native oxide, interlayer, hydrogen or fixed charge. Both of the channel's faces end in In. The insulator has just enough extra anions to take the electrons of the faces' cut bonds. The insulator was melted and quenched between the faces by the learned potential PET-MAD, with every mass set to 25 u, under restraints that keep the channel whole, its back bonds free of anions, the anions apart and the film unpolarised. Then r²SCAN relaxed it for up to about eight steps at one k-point, with the channel's inner planes held, and lined up the two sides by the potentials at their atoms. The insulator's edges are medians over 6 cells of the glass alone, which PET-MAD quenched and r²SCAN relaxed. They are from PBE0 with 1/ε∞ of exact exchange, in one snapshot of PET-MAD's zero-point and 300 K vibrations. The channel's edges are HSE06's at r²SCAN's lattice, with the valence edge raised as spin–orbit coupling raises r²SCAN's. The code is our DFT code, but for the channel's lattice and spin–orbit shift and the glass's ε∞, which are VASP's.", "check_against_measurements": {"summary": "This method failed its check, against internal photoemission from one group on 12 channels and photoemission from seven groups on silicon. Between channels, a change in the insulator's conduction edge over the channel's valence edge was 0.68 eV off (root mean square), where 0.5 was allowed and predicting no change gives 0.70. A change of insulator was 0.69 eV off for electrons, against 0.64, and 0.87 for holes, against 0.92. Without silica, both were about twice as far off as predicting no change. Against internal photoemission, the conduction edges of insulators other than silica lay 0.5 eV too low on silicon, on average, and 0.5 eV too high on germanium. Barriers for holes were 0.7 eV too high on average, and Al₂O₃'s and HfO₂'s on silicon 0.9 to 2.3 eV too high. Nine of the alloy channels weren't compared, SiGe among them. The channel's gap, which the barrier for electrons subtracts, is unchecked, as are the density, the permittivity and the bonds.", "properties": {}}, "caveats": ["The potential feels no long-range field, and it sets where the ions near the interface end up, and so the interface's dipole. Melting eight pairs again in r²SCAN moved their mean barriers by up to 0.7 eV, and the standard errors leave that out.", "A stack has a gap if r²SCAN gives it over 0.3 eV at its one k-point. The others are averaged in, and the mean is unsound if they are the majority.", "By our own rule, a cell is partly crystallised if its cations' strongest Bragg peak is over half a perfect crystal's. Glassy ones have 0.15 to 0.4 of it, and some lie between.", "The hybrid's gaps of these glasses can miss those of real films by about 2 eV either way. Silica's is 9.9 eV against a measured 8.9 (Afanas'ev and Stesmans, 2000)."], "caution": "Some of these results are doubtful; see the notes after them.", "this_stack": {"electron_barrier_ev": 2.809, "hole_barrier_ev": 2.469, "r2scan_gap_at_one_k_point_ev": 0.947}, "mean_of_all_stacks": {"electron_barrier_ev": 2.907, "hole_barrier_ev": 2.369, "percent_with_a_gap": 80.0}, "partly_crystallised": false, "strongest_bragg_peak_of_the_cations": 0.11, "mean_atom_of_the_channel_faces": {"bonds_to_insulator_anions": 2.062, "bonds_to_insulator_cations": 0.312, "bonds_along_the_face": 0.0, "share_with_under_four_bonds": 0.062}, "largest_force_left_ev_angstrom": 0.092, "quench_ps": 13.8, "structure_from_learned_potential": {"lattice_angstrom": [[13.113, 0.0, 0.0], [0.0, 13.113, 0.0], [0.0, 0.0, 35.721]], "sites_fractional": [["In", 0.9456, 0.9654, 0.4547], ["In", 0.273, 0.2478, 0.4634], ["In", 0.9867, 0.4759, 0.4467], ["In", 0.193, 0.7053, 0.455], ["In", 0.5149, 0.0081, 0.4588], ["In", 0.7479, 0.3028, 0.4559], ["In", 0.4626, 0.5019, 0.4703], ["In", 0.7325, 0.7791, 0.4553], ["Sb", 0.1319, 0.3532, 0.4109], ["Sb", 0.3787, 0.1204, 0.4131], ["Sb", 0.0998, 0.861, 0.4113], ["Sb", 0.3621, 0.6219, 0.4151], ["Sb", 0.5983, 0.3959, 0.4139], ["Sb", 0.8554, 0.1335, 0.4168], ["Sb", 0.6083, 0.8787, 0.4056], ["Sb", 0.8585, 0.627, 0.4151], ["In", 0.9931, 0.2375, 0.3676], ["In", 0.2425, 0.9919, 0.3696], ["In", 0.9857, 0.7369, 0.3649], ["In", 0.2451, 0.4931, 0.3672], ["In", 0.4983, 0.2491, 0.3672], ["In", 0.7498, 0.0018, 0.3665], ["In", 0.4898, 0.739, 0.3656], ["In", 0.7433, 0.4982, 0.3674], ["Sb", 0.125, 0.125, 0.3212], ["Sb", 0.375, 0.375, 0.3212], ["Sb", 0.125, 0.625, 0.3212], ["Sb", 0.375, 0.875, 0.3212], ["Sb", 0.625, 0.125, 0.3212], ["Sb", 0.875, 0.375, 0.3212], ["Sb", 0.625, 0.625, 0.3212], ["Sb", 0.875, 0.875, 0.3212], ["In", 0.0, 0.0, 0.2753], ["In", 0.25, 0.25, 0.2753], ["In", 0.0, 0.5, 0.2753], ["In", 0.25, 0.75, 0.2753], ["In", 0.5, 0.0, 0.2753], ["In", 0.75, 0.25, 0.2753], ["In", 0.5, 0.5, 0.2753], ["In", 0.75, 0.75, 0.2753], ["Sb", 0.125, 0.375, 0.2294], ["Sb", 0.375, 0.125, 0.2294], ["Sb", 0.125, 0.875, 0.2294], ["Sb", 0.375, 0.625, 0.2294], ["Sb", 0.625, 0.375, 0.2294], ["Sb", 0.875, 0.125, 0.2294], ["Sb", 0.625, 0.875, 0.2294], ["Sb", 0.875, 0.625, 0.2294], ["In", 0.0, 0.25, 0.1835], ["In", 0.25, 0.0, 0.1835], ["In", 0.0, 0.75, 0.1835], ["In", 0.25, 0.5, 0.1835], ["In", 0.5, 0.25, 0.1835], ["In", 0.75, 0.0, 0.1835], ["In", 0.5, 0.75, 0.1835], ["In", 0.75, 0.5, 0.1835], ["Sb", 0.125, 0.125, 0.1377], ["Sb", 0.375, 0.375, 0.1377], ["Sb", 0.125, 0.625, 0.1377], ["Sb", 0.375, 0.875, 0.1377], ["Sb", 0.625, 0.125, 0.1377], ["Sb", 0.875, 0.375, 0.1377], ["Sb", 0.625, 0.625, 0.1377], ["Sb", 0.875, 0.875, 0.1377], ["In", 0.9859, 0.0147, 0.0925], ["In", 0.2483, 0.2533, 0.0914], ["In", 0.9805, 0.5149, 0.0952], ["In", 0.2483, 0.7612, 0.0915], ["In", 0.4936, 0.0043, 0.0899], ["In", 0.7498, 0.2579, 0.089], ["In", 0.4993, 0.5055, 0.0912], ["In", 0.7438, 0.7617, 0.0924], ["Sb", 0.1297, 0.4082, 0.0554], ["Sb", 0.372, 0.135, 0.0429], ["Sb", 0.1235, 0.8959, 0.0481], ["Sb", 0.4098, 0.6674, 0.0499], ["Sb", 0.6229, 0.3897, 0.0427], ["Sb", 0.9064, 0.163, 0.044], ["Sb", 0.6381, 0.8988, 0.0428], ["Sb", 0.8507, 0.6228, 0.0473], ["In", 0.0613, 0.315, 0.9918], ["In", 0.2505, 0.0031, 0.9962], ["In", 0.0215, 0.7245, 0.0213], ["In", 0.2652, 0.5447, 0.0191], ["In", 0.5107, 0.2508, 0.9959], ["In", 0.7343, 0.0839, 0.01], ["In", 0.5554, 0.7435, 0.9933], ["In", 0.7272, 0.5125, 0.9865], ["O", 0.0744, 0.7297, 0.8398], ["Ga", 0.309, 0.9071, 0.5056], ["Si", 0.7482, 0.2241, 0.6769], ["O", 0.9369, 0.0891, 0.8263], ["Ga", 0.2454, 0.5128, 0.5864], ["Si", 0.5338, 0.099, 0.8995], ["Si", 0.6939, 0.4382, 0.8942], ["O", 0.3448, 0.1738, 0.8126], ["O", 0.0638, 0.6388, 0.6568], ["N", 0.2991, 0.4201, 0.9185], ["O", 0.7381, 0.7561, 0.8533], ["N", 0.9857, 0.5151, 0.6056], ["N", 0.7339, 0.2549, 0.5156], ["N", 0.3401, 0.479, 0.7741], ["N", 0.5648, 0.4576, 0.9062], ["O", 0.4164, 0.589, 0.9403], ["Ga", 0.3268, 0.0624, 0.6303], ["O", 0.1267, 0.1115, 0.804], ["Si", 0.6084, 0.0705, 0.827], ["O", 0.2691, 0.1613, 0.7397], ["Si", 0.4533, 0.9244, 0.9469], ["Ga", 0.335, 0.1577, 0.9249], ["O", 0.2047, 0.2826, 0.9682], ["O", 0.4666, 0.5955, 0.5189], ["O", 0.1639, 0.6606, 0.9953], ["O", 0.0198, 0.1238, 0.6423], ["N", 0.3072, 0.1751, 0.6679], ["O", 0.3521, 0.9934, 0.7076], ["O", 0.8843, 0.7544, 0.6504], ["Si", 0.8116, 0.254, 0.755], ["Ga", 0.1979, 0.7029, 0.5478], ["Ga", 0.4805, 0.889, 0.8652], ["Ga", 0.8253, 0.5013, 0.5178], ["O", 0.732, 0.9535, 0.7322], ["O", 0.9387, 0.2574, 0.8781], ["Ga", 0.7839, 0.8131, 0.6216], ["N", 0.231, 0.0106, 0.5354], ["O", 0.0117, 0.7111, 0.9594], ["O", 0.0228, 0.4433, 0.6758], ["N", 0.4066, 0.271, 0.947], ["O", 0.4485, 0.6474, 0.7365], ["Si", 0.5319, 0.5796, 0.9252], ["O", 0.6611, 0.8816, 0.642], ["Ga", 0.7567, 0.0841, 0.8901], ["N", 0.5596, 0.6716, 0.8925], ["O", 0.3301, 0.6772, 0.7941], ["Si", 0.8774, 0.032, 0.5823], ["Si", 0.9123, 0.6524, 0.9372], ["Si", 0.9376, 0.2052, 0.6278], ["O", 0.8032, 0.4141, 0.6206], ["Ga", 0.98, 0.8367, 0.5699], ["Ga", 0.3048, 0.5637, 0.9093], ["Si", 0.828, 0.06, 0.8079], ["Ga", 0.3803, 0.8273, 0.6561], ["O", 0.3185, 0.4406, 0.4971], ["N", 0.9271, 0.0388, 0.704], ["N", 0.5082, 0.5777, 0.5892], ["O", 0.0605, 0.8392, 0.6514], ["N", 0.4486, 0.9118, 0.4986], ["Ga", 0.0851, 0.411, 0.8086], ["N", 0.8682, 0.4034, 0.4807], ["O", 0.6439, 0.6346, 0.7361], ["O", 0.2502, 0.8301, 0.6686], ["Ga", 0.474, 0.4383, 0.6055], ["O", 0.2051, 0.8692, 0.8677], ["O", 0.7334, 0.0967, 0.6828], ["Si", 0.4216, 0.9092, 0.7271], ["N", 0.6633, 0.2052, 0.9824], ["O", 0.8162, 0.9729, 0.6164], ["O", 0.2487, 0.3367, 0.705], ["O", 0.8784, 0.4031, 0.5554], ["Si", 0.1329, 0.8393, 0.8335], ["O", 0.1648, 0.3178, 0.7779], ["O", 0.1209, 0.5596, 0.469], ["O", 0.74, 0.5635, 0.884], ["Ga", 0.6976, 0.1147, 0.5199], ["N", 0.7258, 0.2698, 0.7192], ["O", 0.0482, 0.9841, 0.4967], ["N", 0.8152, 0.1178, 0.7639], ["O", 0.9025, 0.6092, 0.5363], ["O", 0.3408, 0.4241, 0.9945], ["Si", 0.7672, 0.6319, 0.8437], ["O", 0.2385, 0.9765, 0.465], ["Si", 0.2173, 0.2121, 0.7017], ["O", 0.0407, 0.1562, 0.9336], ["Si", 0.9128, 0.4125, 0.5994], ["Si", 0.6836, 0.3901, 0.6263], ["Ga", 0.1303, 0.0235, 0.5785], ["N", 0.8233, 0.1623, 0.9285], ["Ga", 0.0209, 0.6008, 0.5654], ["O", 0.3906, 0.8924, 0.9074], ["Si", 0.2728, 0.7651, 0.7701], ["N", 0.5503, 0.9549, 0.5675], ["O", 0.3196, 0.6512, 0.5733], ["O", 0.5521, 0.8547, 0.9503], ["Ga", 0.4448, 0.3749, 0.9035], ["Ga", 0.6887, 0.6907, 0.9157], ["N", 0.3947, 0.3412, 0.8541], ["O", 0.2495, 0.7727, 0.5066], ["O", 0.4806, 0.7684, 0.5517], ["O", 0.1844, 0.4951, 0.6309], ["Ga", 0.6117, 0.5272, 0.6994], ["Si", 0.1385, 0.1197, 0.9092], ["Ga", 0.5888, 0.307, 0.7299], ["N", 0.0925, 0.4933, 0.7522], ["O", 0.428, 0.1565, 0.882], ["N", 0.833, 0.8039, 0.5677], ["Si", 0.9375, 0.2228, 0.9225], ["O", 0.6461, 0.8366, 0.5145], ["O", 0.6187, 0.9836, 0.7946], ["O", 0.9177, 0.8207, 0.8658], ["Si", 0.0537, 0.05, 0.8308], ["Si", 0.8075, 0.8677, 0.8551], ["N", 0.5852, 0.4443, 0.7402], ["O", 0.9522, 0.3882, 0.822], ["O", 0.839, 0.8703, 0.4836], ["Ga", 0.2255, 0.1918, 0.7876], ["N", 0.7058, 0.5705, 0.5311], ["Si", 0.8792, 0.4255, 0.9358], ["Si", 0.4384, 0.6539, 0.5579], ["Ga", 0.4784, 0.6608, 0.8492], ["O", 0.7943, 0.0252, 0.5449], ["O", 0.3664, 0.571, 0.8614], ["Ga", 0.6993, 0.0184, 0.641], ["Si", 0.5307, 0.8699, 0.5318], ["Si", 0.3811, 0.367, 0.5285], ["O", 0.4758, 0.7672, 0.6243], ["O", 0.3582, 0.8495, 0.7582], ["N", 0.9487, 0.3256, 0.9519], ["O", 0.4618, 0.7923, 0.8334], ["O", 0.8144, 0.9339, 0.8153], ["O", 0.1793, 0.8254, 0.9486], ["O", 0.7091, 0.5749, 0.8117], ["O", 0.5939, 0.0868, 0.6197], ["N", 0.6225, 0.6197, 0.9598], ["Si", 0.816, 0.0453, 0.7229], ["Si", 0.7139, 0.2334, 0.9397], ["O", 0.1468, 0.1572, 0.4887], ["N", 0.7504, 0.3619, 0.8606], ["O", 0.2164, 0.212, 0.8947], ["O", 0.1914, 0.6358, 0.9215], ["O", 0.5808, 0.1566, 0.5498], ["Ga", 0.7735, 0.8874, 0.5296], ["O", 0.4807, 0.0478, 0.9374], ["O", 0.9974, 0.721, 0.7141], ["O", 0.7554, 0.3044, 0.7899], ["N", 0.5111, 0.3932, 0.5198], ["N", 0.1871, 0.4359, 0.8438], ["N", 0.6359, 0.1728, 0.906], ["Ga", 0.875, 0.2977, 0.5207], ["Si", 0.1436, 0.7074, 0.953], ["Ga", 0.3072, 0.1387, 0.5495], ["Ga", 0.6211, 0.5424, 0.7759], ["Ga", 0.3962, 0.1238, 0.713], ["Si", 0.966, 0.7081, 0.8592], ["O", 0.0525, 0.9289, 0.8236], ["N", 0.9917, 0.9774, 0.5743], ["O", 0.6384, 0.4829, 0.6517], ["O", 0.8635, 0.2371, 0.6621], ["Si", 0.9973, 0.7419, 0.6686], ["N", 0.0722, 0.7358, 0.5678], ["O", 0.21, 0.7049, 0.738], ["Si", 0.888, 0.3628, 0.8594], ["O", 0.9728, 0.6447, 0.8976], ["O", 0.4646, 0.8143, 0.7], ["Si", 0.3042, 0.3534, 0.9608], ["Si", 0.4307, 0.2222, 0.8387], ["Si", 0.035, 0.0809, 0.6867], ["N", 0.5547, 0.0087, 0.8653], ["O", 0.1533, 0.1771, 0.5622], ["Ga", 0.236, 0.3465, 0.8786], ["Ga", 0.2435, 0.9048, 0.9134], ["Ga", 0.0029, 0.4051, 0.7237], ["O", 0.0966, 0.1874, 0.7024], ["Ga", 0.0921, 0.6353, 0.734], ["N", 0.1577, 0.5549, 0.5475], ["Si", 0.1618, 0.9121, 0.6563], ["Ga", 0.6095, 0.2994, 0.5431], ["O", 0.8881, 0.6393, 0.8339], ["Si", 0.4017, 0.5929, 0.7736], ["O", 0.5008, 0.5837, 0.8032], ["N", 0.4004, 0.1174, 0.5882], ["Si", 0.5481, 0.7158, 0.7215], ["N", 0.3414, 0.248, 0.5179], ["N", 0.607, 0.386, 0.5867], ["O", 0.1973, 0.8277, 0.7961], ["Si", 0.1603, 0.0298, 0.4945], ["O", 0.6557, 0.0506, 0.479], ["O", 0.4266, 0.9541, 0.6399], ["N", 0.8766, 0.5395, 0.9575], ["O", 0.3753, 0.9161, 0.9806], ["N", 0.747, 0.3801, 0.9357], ["Ga", 0.325, 0.4604, 0.8272], ["O", 0.7692, 0.9436, 0.8878], ["Ga", 0.3878, 0.3012, 0.6757], ["O", 0.1257, 0.3442, 0.5133], ["O", 0.8721, 0.1517, 0.5938], ["N", 0.5539, 0.1929, 0.8234], ["O", 0.8138, 0.728, 0.9337], ["O", 0.5216, 0.9816, 0.7355], ["Si", 0.0984, 0.2285, 0.5252], ["O", 0.9112, 0.4461, 0.8921], ["O", 0.6735, 0.278, 0.6465], ["N", 0.2325, 0.048, 0.9334], ["O", 0.0903, 0.0614, 0.8743], ["O", 0.597, 0.8094, 0.7491], ["Ga", 0.5848, 0.5109, 0.5471], ["Ga", 0.2296, 0.4204, 0.7485], ["Si", 0.6244, 0.9297, 0.7533], ["Ga", 0.5368, 0.8934, 0.6147], ["Si", 0.5241, 0.0804, 0.5815], ["Ga", 0.1771, 0.4747, 0.5054], ["O", 0.3526, 0.4178, 0.5715], ["O", 0.7008, 0.6957, 0.6072], ["O", 0.4197, 0.4121, 0.6497], ["O", 0.126, 0.9959, 0.6878], ["N", 0.4783, 0.2388, 0.7105], ["O", 0.9774, 0.2083, 0.5248], ["Ga", 0.574, 0.6599, 0.6265], ["N", 0.2066, 0.9835, 0.6195], ["O", 0.5648, 0.6558, 0.6783], ["Si", 0.066, 0.5202, 0.6434], ["O", 0.978, 0.3102, 0.6097], ["Ga", 0.6878, 0.2599, 0.8313], ["Ga", 0.7746, 0.6686, 0.5604], ["N", 0.7347, 0.1133, 0.8368], ["O", 0.9187, 0.3107, 0.7427]]}, "structure_after_r2scan": {"lattice_angstrom": [[13.113, 0.0, 0.0], [0.0, 13.113, 0.0], [0.0, 0.0, 35.721]], "sites_fractional": [["In", 0.9465, 0.9551, 0.4558], ["In", 0.2698, 0.2429, 0.4647], ["In", 0.9863, 0.4689, 0.4486], ["In", 0.1938, 0.6963, 0.4554], ["In", 0.5144, 0.9978, 0.4594], ["In", 0.7504, 0.2899, 0.4564], ["In", 0.4657, 0.4899, 0.4707], ["In", 0.7286, 0.7729, 0.4563], ["Sb", 0.132, 0.3499, 0.4113], ["Sb", 0.379, 0.1162, 0.4148], ["Sb", 0.1006, 0.8542, 0.4118], ["Sb", 0.3638, 0.6153, 0.4161], ["Sb", 0.6018, 0.3883, 0.4149], ["Sb", 0.859, 0.1258, 0.4176], ["Sb", 0.6089, 0.8735, 0.405], ["Sb", 0.8595, 0.6225, 0.4169], ["In", 0.992, 0.2359, 0.3677], ["In", 0.2419, 0.9904, 0.3705], ["In", 0.9836, 0.7344, 0.365], ["In", 0.2439, 0.4916, 0.3674], ["In", 0.4954, 0.2457, 0.3677], ["In", 0.749, 0.0003, 0.3667], ["In", 0.4861, 0.7355, 0.366], ["In", 0.7426, 0.4973, 0.368], ["Sb", 0.125, 0.125, 0.3212], ["Sb", 0.375, 0.375, 0.3212], ["Sb", 0.125, 0.625, 0.3212], ["Sb", 0.375, 0.875, 0.3212], ["Sb", 0.625, 0.125, 0.3212], ["Sb", 0.875, 0.375, 0.3212], ["Sb", 0.625, 0.625, 0.3212], ["Sb", 0.875, 0.875, 0.3212], ["In", 0.0, 0.0, 0.2753], ["In", 0.25, 0.25, 0.2753], ["In", 0.0, 0.5, 0.2753], ["In", 0.25, 0.75, 0.2753], ["In", 0.5, 0.0, 0.2753], ["In", 0.75, 0.25, 0.2753], ["In", 0.5, 0.5, 0.2753], ["In", 0.75, 0.75, 0.2753], ["Sb", 0.125, 0.375, 0.2294], ["Sb", 0.375, 0.125, 0.2294], ["Sb", 0.125, 0.875, 0.2294], ["Sb", 0.375, 0.625, 0.2294], ["Sb", 0.625, 0.375, 0.2294], ["Sb", 0.875, 0.125, 0.2294], ["Sb", 0.625, 0.875, 0.2294], ["Sb", 0.875, 0.625, 0.2294], ["In", 0.0, 0.25, 0.1835], ["In", 0.25, 0.0, 0.1835], ["In", 0.0, 0.75, 0.1835], ["In", 0.25, 0.5, 0.1835], ["In", 0.5, 0.25, 0.1835], ["In", 0.75, 0.0, 0.1835], ["In", 0.5, 0.75, 0.1835], ["In", 0.75, 0.5, 0.1835], ["Sb", 0.125, 0.125, 0.1377], ["Sb", 0.375, 0.375, 0.1377], ["Sb", 0.125, 0.625, 0.1377], ["Sb", 0.375, 0.875, 0.1377], ["Sb", 0.625, 0.125, 0.1377], ["Sb", 0.875, 0.375, 0.1377], ["Sb", 0.625, 0.625, 0.1377], ["Sb", 0.875, 0.875, 0.1377], ["In", 0.9912, 0.0097, 0.0918], ["In", 0.2507, 0.2506, 0.0911], ["In", 0.9845, 0.5107, 0.0948], ["In", 0.2501, 0.7586, 0.0912], ["In", 0.4978, 0.9987, 0.0887], ["In", 0.7512, 0.2558, 0.0882], ["In", 0.5023, 0.502, 0.0908], ["In", 0.7464, 0.759, 0.0919], ["Sb", 0.1296, 0.4014, 0.0538], ["Sb", 0.369, 0.1251, 0.0421], ["Sb", 0.121, 0.8862, 0.0461], ["Sb", 0.4092, 0.661, 0.0486], ["Sb", 0.6193, 0.38, 0.0413], ["Sb", 0.9085, 0.1571, 0.0428], ["Sb", 0.6412, 0.8914, 0.0407], ["Sb", 0.8483, 0.6135, 0.0471], ["In", 0.0569, 0.2962, 0.9926], ["In", 0.2493, 0.9904, 0.9946], ["In", 0.0195, 0.7134, 0.0204], ["In", 0.2678, 0.5343, 0.0176], ["In", 0.508, 0.2362, 0.9954], ["In", 0.7418, 0.0717, 0.0054], ["In", 0.557, 0.7322, 0.9927], ["In", 0.7253, 0.501, 0.9856], ["O", 0.0746, 0.7106, 0.8413], ["Ga", 0.3106, 0.8932, 0.5062], ["Si", 0.7498, 0.2058, 0.6775], ["O", 0.9375, 0.07, 0.8271], ["Ga", 0.2489, 0.4978, 0.5865], ["Si", 0.533, 0.0833, 0.8991], ["Si", 0.6909, 0.4226, 0.8939], ["O", 0.3423, 0.1561, 0.813], ["O", 0.0651, 0.6175, 0.6616], ["N", 0.2961, 0.4042, 0.9181], ["O", 0.7373, 0.7389, 0.8556], ["N", 0.9877, 0.4993, 0.6071], ["N", 0.736, 0.2403, 0.5159], ["N", 0.3398, 0.4608, 0.7735], ["N", 0.5622, 0.4429, 0.9063], ["O", 0.4135, 0.5734, 0.9401], ["Ga", 0.3287, 0.0447, 0.6299], ["O", 0.1263, 0.0881, 0.8016], ["Si", 0.6089, 0.0522, 0.8272], ["O", 0.2706, 0.1426, 0.7392], ["Si", 0.4516, 0.9109, 0.9467], ["Ga", 0.335, 0.1416, 0.9243], ["O", 0.2012, 0.2684, 0.9692], ["O", 0.4659, 0.5828, 0.5182], ["O", 0.1629, 0.6502, 0.9954], ["O", 0.0207, 0.1058, 0.6425], ["N", 0.3082, 0.157, 0.6676], ["O", 0.3536, 0.9748, 0.7068], ["O", 0.8862, 0.7358, 0.6504], ["Si", 0.8142, 0.2332, 0.7553], ["Ga", 0.199, 0.6866, 0.5482], ["Ga", 0.4824, 0.8703, 0.866], ["Ga", 0.8263, 0.486, 0.5188], ["O", 0.7308, 0.935, 0.7319], ["O", 0.9305, 0.2402, 0.878], ["Ga", 0.7855, 0.7962, 0.6219], ["N", 0.2324, 0.997, 0.5357], ["O", 0.0101, 0.6967, 0.959], ["O", 0.0282, 0.4207, 0.6757], ["N", 0.4032, 0.2558, 0.9468], ["O", 0.4489, 0.6295, 0.7362], ["Si", 0.5293, 0.5658, 0.9249], ["O", 0.6629, 0.865, 0.6415], ["Ga", 0.7557, 0.0678, 0.8907], ["N", 0.5562, 0.6572, 0.892], ["O", 0.3296, 0.6593, 0.7935], ["Si", 0.8797, 0.0163, 0.5827], ["Si", 0.9104, 0.6363, 0.9373], ["Si", 0.9389, 0.1883, 0.6283], ["O", 0.8047, 0.3982, 0.622], ["Ga", 0.9813, 0.82, 0.5708], ["Ga", 0.3025, 0.5472, 0.9088], ["Si", 0.8285, 0.0413, 0.8085], ["Ga", 0.3826, 0.8116, 0.656], ["O", 0.3214, 0.426, 0.4963], ["N", 0.9278, 0.0198, 0.7041], ["N", 0.5101, 0.562, 0.5889], ["O", 0.063, 0.8189, 0.6515], ["N", 0.45, 0.8967, 0.4983], ["Ga", 0.0843, 0.3953, 0.8074], ["N", 0.8706, 0.39, 0.4817], ["O", 0.6441, 0.6171, 0.736], ["O", 0.2525, 0.8121, 0.6686], ["Ga", 0.4769, 0.423, 0.6061], ["O", 0.2108, 0.8493, 0.8654], ["O", 0.7344, 0.0784, 0.6828], ["Si", 0.4207, 0.8907, 0.7274], ["N", 0.6613, 0.1944, 0.9826], ["O", 0.8188, 0.9572, 0.6168], ["O", 0.2485, 0.3182, 0.7046], ["O", 0.8795, 0.3875, 0.5566], ["Si", 0.1331, 0.8189, 0.8326], ["O", 0.1636, 0.2985, 0.7775], ["O", 0.1241, 0.5499, 0.4695], ["O", 0.7378, 0.5473, 0.8841], ["Ga", 0.6997, 0.0999, 0.5202], ["N", 0.7273, 0.2498, 0.72], ["O", 0.0501, 0.9712, 0.4973], ["N", 0.8161, 0.0971, 0.7642], ["O", 0.9041, 0.593, 0.5378], ["O", 0.3386, 0.4094, 0.994], ["Si", 0.7659, 0.6153, 0.8441], ["O", 0.2404, 0.9622, 0.4655], ["Si", 0.2182, 0.1932, 0.7012], ["O", 0.038, 0.1384, 0.9318], ["Si", 0.9141, 0.3966, 0.6007], ["Si", 0.685, 0.3722, 0.6269], ["Ga", 0.1325, 0.0054, 0.5785], ["N", 0.8211, 0.145, 0.9305], ["Ga", 0.0229, 0.5841, 0.5665], ["O", 0.3892, 0.8774, 0.9076], ["Si", 0.27, 0.7439, 0.7685], ["N", 0.5537, 0.9391, 0.5671], ["O", 0.3217, 0.6359, 0.5733], ["O", 0.5513, 0.8421, 0.9498], ["Ga", 0.4419, 0.3597, 0.9034], ["Ga", 0.6865, 0.6775, 0.9143], ["N", 0.3926, 0.3238, 0.8541], ["O", 0.2492, 0.7595, 0.5075], ["O", 0.4841, 0.7532, 0.5517], ["O", 0.1878, 0.482, 0.6311], ["Ga", 0.6122, 0.5101, 0.6995], ["Si", 0.1378, 0.104, 0.9082], ["Ga", 0.59, 0.2884, 0.7292], ["N", 0.0915, 0.4737, 0.7519], ["O", 0.4267, 0.1393, 0.8815], ["N", 0.8342, 0.7882, 0.5682], ["Si", 0.9347, 0.2064, 0.9223], ["O", 0.6487, 0.8217, 0.5139], ["O", 0.621, 0.965, 0.7951], ["O", 0.9173, 0.8029, 0.8672], ["Si", 0.0544, 0.03, 0.8298], ["Si", 0.8077, 0.851, 0.8564], ["N", 0.5879, 0.4256, 0.7401], ["O", 0.9525, 0.3718, 0.8224], ["O", 0.8397, 0.8598, 0.4839], ["Ga", 0.2243, 0.1722, 0.7867], ["N", 0.7068, 0.5559, 0.5311], ["Si", 0.8773, 0.4092, 0.9355], ["Si", 0.4404, 0.6387, 0.5577], ["Ga", 0.4757, 0.6443, 0.8485], ["O", 0.7962, 0.0101, 0.5455], ["O", 0.3651, 0.5537, 0.8612], ["Ga", 0.7005, 0.0018, 0.6404], ["Si", 0.5325, 0.8547, 0.5313], ["Si", 0.3845, 0.353, 0.5285], ["O", 0.4772, 0.7507, 0.6241], ["O", 0.3538, 0.8308, 0.7575], ["N", 0.9484, 0.3099, 0.9511], ["O", 0.4614, 0.7764, 0.8332], ["O", 0.8143, 0.9155, 0.8165], ["O", 0.1778, 0.8112, 0.9471], ["O", 0.7063, 0.562, 0.8118], ["O", 0.5956, 0.0709, 0.6193], ["N", 0.6203, 0.6072, 0.9592], ["Si", 0.8164, 0.0256, 0.723], ["Si", 0.7114, 0.2204, 0.9396], ["O", 0.1489, 0.1433, 0.4885], ["N", 0.7465, 0.3471, 0.86], ["O", 0.2154, 0.1972, 0.8949], ["O", 0.1896, 0.619, 0.922], ["O", 0.5819, 0.1411, 0.5495], ["Ga", 0.7757, 0.8728, 0.5305], ["O", 0.4783, 0.0339, 0.9372], ["O", 0.9965, 0.7084, 0.7156], ["O", 0.7617, 0.2842, 0.7909], ["N", 0.514, 0.3798, 0.5201], ["N", 0.1861, 0.4201, 0.8427], ["N", 0.6352, 0.1567, 0.9062], ["Ga", 0.8768, 0.2834, 0.5215], ["Si", 0.1422, 0.6936, 0.9525], ["Ga", 0.3076, 0.1264, 0.5499], ["Ga", 0.6204, 0.5249, 0.7757], ["Ga", 0.3975, 0.1056, 0.7118], ["Si", 0.965, 0.6905, 0.8597], ["O", 0.0517, 0.9084, 0.8242], ["N", 0.9936, 0.9609, 0.5747], ["O", 0.6368, 0.464, 0.6519], ["O", 0.865, 0.2191, 0.6626], ["Si", 0.9977, 0.7248, 0.6699], ["N", 0.0739, 0.7192, 0.5689], ["O", 0.2121, 0.6797, 0.7362], ["Si", 0.8843, 0.3471, 0.8588], ["O", 0.9709, 0.6262, 0.8979], ["O", 0.4657, 0.7969, 0.7001], ["Si", 0.3007, 0.3381, 0.9604], ["Si", 0.4294, 0.2049, 0.8383], ["Si", 0.0357, 0.0619, 0.6867], ["N", 0.5551, 0.9912, 0.8658], ["O", 0.157, 0.1658, 0.5618], ["Ga", 0.2354, 0.3306, 0.8774], ["Ga", 0.2417, 0.8898, 0.9114], ["Ga", 0.0059, 0.3822, 0.7235], ["O", 0.0975, 0.1683, 0.7024], ["Ga", 0.091, 0.6153, 0.7314], ["N", 0.1596, 0.5388, 0.5481], ["Si", 0.1636, 0.8932, 0.6563], ["Ga", 0.6112, 0.2839, 0.5433], ["O", 0.8864, 0.6234, 0.8341], ["Si", 0.4011, 0.5746, 0.7729], ["O", 0.4995, 0.5655, 0.8029], ["N", 0.4019, 0.1003, 0.5879], ["Si", 0.5483, 0.6983, 0.7212], ["N", 0.3442, 0.2343, 0.5179], ["N", 0.6093, 0.3694, 0.5871], ["O", 0.1895, 0.8032, 0.7936], ["Si", 0.1625, 0.0163, 0.4949], ["O", 0.6572, 0.0354, 0.4795], ["O", 0.4293, 0.9376, 0.6395], ["N", 0.8756, 0.5231, 0.9578], ["O", 0.3761, 0.9037, 0.9814], ["N", 0.7449, 0.3642, 0.9353], ["Ga", 0.324, 0.4443, 0.8265], ["O", 0.7691, 0.927, 0.889], ["Ga", 0.3875, 0.2846, 0.6756], ["O", 0.13, 0.3298, 0.5113], ["O", 0.874, 0.1362, 0.5939], ["N", 0.5533, 0.1743, 0.8236], ["O", 0.8116, 0.7109, 0.9342], ["O", 0.5199, 0.963, 0.737], ["Si", 0.1012, 0.2152, 0.5249], ["O", 0.908, 0.4296, 0.8918], ["O", 0.6754, 0.2605, 0.6472], ["N", 0.2315, 0.0322, 0.9325], ["O", 0.0956, 0.0444, 0.8727], ["O", 0.5969, 0.7909, 0.7494], ["Ga", 0.5881, 0.4946, 0.548], ["Ga", 0.2293, 0.4015, 0.7482], ["Si", 0.6242, 0.9111, 0.7536], ["Ga", 0.5384, 0.8763, 0.6141], ["Si", 0.5258, 0.0645, 0.5812], ["Ga", 0.1804, 0.4623, 0.5052], ["O", 0.3559, 0.4039, 0.5712], ["O", 0.7029, 0.6782, 0.6075], ["O", 0.418, 0.3955, 0.6493], ["O", 0.1266, 0.9769, 0.6876], ["N", 0.4787, 0.2212, 0.71], ["O", 0.9804, 0.1954, 0.5247], ["Ga", 0.5753, 0.644, 0.6264], ["N", 0.2087, 0.9647, 0.6194], ["O", 0.5651, 0.6386, 0.6781], ["Si", 0.0693, 0.5016, 0.6443], ["O", 0.9793, 0.2939, 0.6106], ["Ga", 0.6877, 0.2419, 0.8309], ["Ga", 0.7765, 0.6527, 0.561], ["N", 0.7348, 0.0956, 0.8373], ["O", 0.9214, 0.2887, 0.7424]]}, "definitions": "The barrier for holes is the channel's valence edge less the insulator's, and that for electrons is the insulator's conduction edge less the channel's. By our own rule, the glass's valence edge passes over one filled level for every 20 anions, which in oxides usually puts it 0.2 to 0.7 eV under the highest, and with nitrogen can put it further. Its conduction edge passes over up to as many empty levels that are spread over fewer than ten atoms.", "notes_on_the_results": {"caveats": ["The channel has next to no gap in this calculation, and any that the real one has would lower the barrier for electrons."]}, "run_times": ["r²SCAN and HSE06 on the channel's crystal in our DFT code (8 atoms): 59 s on 16 vCPUs (AMD EPYC).", "melt, quench and vibrations of the glass with PET-MAD, 6 runs (126 atoms): 2,041 to 3,072 s each on 4 vCPUs (AMD EPYC).", "r²SCAN relaxation of the glass in our DFT code, 6 runs (126 atoms): 145 to 223 s each on 16 vCPUs (AMD EPYC).", "levels of the glass in our DFT code, once with HSE06 and twice with dielectric-dependent PBE0, 6 runs (126 atoms): 369 to 1,123 s each on 16 vCPUs (AMD EPYC, Intel Xeon).", "melt and quench of the insulator on the channel with PET-MAD, 10 runs (315 atoms): 824 to 2,307 s each on 16 vCPUs (AMD EPYC, Intel Xeon).", "r²SCAN relaxation of the stack in our DFT code, 10 runs (315 atoms): 440 to 1,023 s each on 16 vCPUs (AMD EPYC, Intel Xeon)."]}